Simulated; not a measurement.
{"formula": "K2H4TeO6", "space_group": "C2/c", "property": "spin–orbit splittings at the band edges", "method": {"name": "r²SCAN with spin–orbit coupling", "program": "dft", "known_error": "In our tests on 11 semiconductors with no atom heavier than tellurium, r²SCAN's split-off energies were typically 5% under the measured ones (in Carrier and Wei, arXiv:cond-mat/0403409), while its gaps are usually too narrow, and its spin splittings have had only one test against measurement (Sakano et al., arXiv:1205.3005)."}, "notes": ["The bands, and so the gap, were made self-consistent with spin–orbit coupling, with no atom moved.", "The crystal has an inversion, which with time reversal keeps every level twofold, so no band's spins are split.", "Coordinates of k are in the reciprocal axes of the conventional cell.", "The remaining notes are on the crystal's structure and ground state.", "The gap in r²SCAN+rVV10 is typically 20 to 30% too narrow, by our tests."], "values": {"r²SCAN_gap_without_the_coupling_eV": 3.71, "r²SCAN_gap_with_the_coupling_eV": 3.72, "valence_top_at": "zone-boundary point k = (0.5, 0.5, −0.5)", "conduction_bottom_at": "Γ", "valence_spin_splitting_meV": 0, "valence_spin_splitting_coefficient_α_eV_Å": 0, "conduction_spin_splitting_meV": 0, "conduction_spin_splitting_coefficient_α_eV_Å": 0}, "structure": {"cell": {"a": 6.507, "b": 11.28, "c": 9.004, "beta": 95.56}, "sites": [["K", "4e", 0, 0.1377, 0.25], ["K", "4e", 0, 0.8024, 0.25], ["H", "8f", 0.0469, 0.3665, 0.0261], ["H", "8f", 0.2252, 0.4533, 0.4792], ["Te", "4e", 0, 0.4798, 0.25], ["O", "8f", 0.1054, 0.3495, 0.1303], ["O", "8f", 0.1114, 0.4075, 0.6278], ["O", "8f", 0.2357, 0.0317, 0.6239]], "relaxed_in": "r²SCAN+rVV10", "starting_structure": "a guess, made by putting other elements into another crystal's structure, and relaxing or resizing it with learned potentials"}, "ground_state": {"method": "r²SCAN+rVV10", "program": "dft", "energy_above_hull_meV_per_atom": 0, "magnetic_order": "none"}, "notes_on_the_results": {"notes": ["Without the coupling, neither edge is a threefold level that lies clear of the other bands, so no split-off energy is given."]}, "run_times": {"this_property": ["r²SCAN single point (26 atoms, 30 k-points): 20 s on 4 vCPUs (Intel Xeon).", "r²SCAN single point (26 atoms, 128 k-points): 12 s on 16 vCPUs (Intel Xeon).", "r²SCAN single point with band energies, 2 runs (26 atoms, 30 k-points): 11 s (bands at 28 k-points) and 18 s (bands at 75 k-points) on 16 vCPUs (Intel Xeon).", "r²SCAN+SOC single point with band energies (26 atoms, 30 k-points, with a search for the band edges over many further k-points): 42 s on 16 vCPUs (Intel Xeon).", "Together these used 23 vCPU-minutes."]}}